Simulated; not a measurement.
{"title": "A matched pair for the selective deposition of Ru: Ru(tmm)(CO)₃, with SiMe₃(NMe₂) as the inhibitor, on H-terminated Si and on SiO₂", "precursor": "Ru(tmm)(CO)₃ [tricarbonyl(trimethylenemethane)ruthenium]", "inhibitor": "SiMe₃(NMe₂) [(dimethylamino)trimethylsilane]", "co-reactant": "H₂ [hydrogen]", "series": ["Selective deposition: Ru(tmm)(CO)₃ [tricarbonyl(trimethylenemethane)ruthenium], after SiMe₃(NMe₂) [(dimethylamino)trimethylsilane], on two surfaces. The first is each member in turn, and the second is amorphous SiO₂ with 4.1 OH per nm²", "Selective deposition: each precursor, after SiMe₃(NMe₂) [(dimethylamino)trimethylsilane], on two surfaces. The first is Si(100)-(2×1), with one H on each dimer atom, and the second is amorphous SiO₂ with 4.1 OH per nm²", "Selective deposition: Ru(tmm)(CO)₃ [tricarbonyl(trimethylenemethane)ruthenium], after each inhibitor, on two surfaces. The first is Si(100)-(2×1), with one H on each dimer atom, and the second is amorphous SiO₂ with 4.1 OH per nm²"], "method": "Plane-wave PAW DFT, on periodic slabs. Learned potentials quenched any glass and proposed the poses and paths, and r²SCAN+rVV10 refined the lowest, so it gives the structures, bond lengths and charges. The other functionals' energies are single points on those structures, with hybrids only where the slab has a gap. A lower pose or path may exist, and only a few sorts of first reaction were searched. On a layer those were up to three sorts at what is left of the surface, and one attack on the inhibitor.", "known_errors": "Such calculations failed our test of whether they predict a measured selectivity. A kinetic rule, which we fixed beforehand, turned their energies into a call of growth on one surface, on the other, or with no selectivity. It was right for 22 of 50 published cases (44%), where always saying “no selectivity” is right for 25. Of the 25 selective cases it got 6 and had 3 backwards, and it called 9 of the other 25 selective. Where all the functionals agreed it was right for 19 of 38. On 24 further cases it got 11, as does that same guess. This tests the slabs, the energies and that rule together, and says nothing of any one energy's accuracy. The simpler comparisons of rates that are given here weren't tested themselves, and neither they nor the methods' agreement should be read as a forecast of whether or where a film grows. Each surface is one small, ideal patch, which is taken to stay as it is. A rate is that of the most reactive site that was found, however scarce, so a face with few such sites can seem as reactive as one with many. Steps, grain boundaries, dirt, later reactions, the precursor's decomposition in the gas and the growth of nuclei are left out, so a ratio of first steps' rates isn't a film's selectivity. This method's transition states missed our check against measurements: r²SCAN+rVV10 put 18 of 19, mostly of small molecules on silicon and metals, lower against the gas than experiments do, and was off by 0.38 eV on average (76% of their mean size, or 3.7 decades in a rate at 250 °C), and rev-vdW-DF2 by 0.30 eV (59%). A second check judged r²SCAN+rVV10's mean errors by pass marks that we fixed beforehand. Its measurements are mostly of small molecules, and its desorptions mostly of weakly bound ones, near 200 K. The 55 free-energy barriers to desorption from metals were 22% off, mostly too high, which passes, but is no better than guessing one value for all (rev-vdW-DF2 was 30% off, mostly too low, and misses). Without Au and Ag r²SCAN+rVV10's error is 32%, which would miss. The 31 on bare oxides and graphite were 18% off, which passes (rev-vdW-DF2 was 29% off, and misses). The 20 prefactors of desorption were 1.5 decades off, mostly too high, which only just passes, but is no better than guessing one value for all. The 16 free-energy barriers to a first reaction on metals were 26% off, mostly too low, which misses (rev-vdW-DF2 was 26% off, mostly too low, and misses). The 14 free-energy barriers to a layer's decomposition on metals were 51% off, mostly too high, which misses, and is no better than guessing one value for all (rev-vdW-DF2 was 50% off, and misses). The worst was four times too high, in a perfect layer that left its fragments no free site, and 3 more layers gave no value. The 10 chances that a precursor reacts at a collision were 4.2 decades off, too high in 8, which misses, and is no better than guessing one value for all (rev-vdW-DF2 was 4.0 decades off, too high in 8, and misses). About half of those references are our estimates from the dose that saturates a face, whereas the calculation is for its best site. The 12 chances that H₂ or CH₄ reacts at a collision with a metal were 1.6 decades off, too high in 12, which passes (rev-vdW-DF2 was 1.0 decades off, too high in 10, and passes). The 43 full layers' densities were 27% off, which misses. On metals the outcome was right for 42 of 43 molecules that react on heating, and 18 of 27 that leave whole, which misses. Another 5 of its slowest cases hadn't ended. No rate was checked for a precursor of Mo, Ru or Hf, on a native oxide, or for any precursor on a layer. Our H-terminated Si(100) is taken to keep all its H, but a dimer's loss of H₂ costs only 2.2 eV on average in r²SCAN+rVV10. So a hot face has some bare dimers, whose reactions are left out, and can outweigh those that are given. The SiO₂ slab isn't in its lowest form. The values here count from the slab as it was prepared, unless they say otherwise.", "definitions": "Energies are electronic ones, in eV, with no zero-point term. A binding energy, a top and a reaction energy count from the surface and the molecule apart, and are negative where they lie lower. A reaction's top is its highest saddle, or what stands in for one, and its products may lie higher still. Its barrier is that top above the whole molecule's bound state, as it's given. No barrier was searched between that state and the gas or a path's start, so the desorption barrier is taken as the binding's size. A reaction's values are those of the site where its path was followed, and its product may lie lower at another. A table of the fastest reaction's rates takes each method's own fastest at each temperature. But on a layer each reaction's way in from the gas was followed too, and gives the top where it's the harder step. A layer's loss counts from the intact layer, with any co-reactant apart. It's that of one of the better-held molecules, so a weaker one may go sooner, and the last ones later. A method that has no value for it is given r²SCAN+rVV10's in the fates. Those and the uptakes are a freshly dosed layer's, before any co-reactant. A star marks what is bound to the surface, and ·H a molecule or ligand that has taken up a hydrogen.", "rates": {"about": "Rates are by transition-state theory, from each named method's energies on r²SCAN+rVV10's structures, with a value for each temperature. The spread is the range of the methods' logarithms. rev-vdW-DF2 and optB88-vdW are close kin, so their agreement shows little. Gases are ideal, with their translation, rigid rotation, symmetry number and spin. Calculated vibrations are r²SCAN+rVV10's harmonic ones, of the whole molecule and of the surface's light atoms that it engages. A small imaginary one counts as real, and any under 50 cm⁻¹ is raised to that. Estimated vibrations come from a rule of ours, which turns a gas's rigid motions into soft vibrations and is fitted to calculated ones, so their prefactors are only typical ones. On 919 calculated states, most of them outside that fit, it misses the free energy's thermal part by 12% on average (about 13-fold in a rate at 280 °C), and by far more with bulky ligands, so it's shifted to match a like calculated state where there is one. For a bulky precursor that is bonded or reacting on an insulator's layer, that shift instead comes from fits of ours to how tightly its structure is held, made on about 4,000 calculated states. With each face left out in turn, they miss those states' thermal part by 5% on average (about threefold in a rate at 250 °C). They're less sure in the most crowded states, and at a top that is no saddle. Every site is taken to cover 0.2 nm², to match the calculated one, to ignore its neighbours and to trap each molecule that strikes it while it's empty. Desorption follows from that by detailed balance. “At once” marks a constant over kT/h, about 10¹³ s⁻¹, where this theory fails and no spread is given. A reaction's rate is how fast an unreacted site is converted for good, if that were its only reaction. A product can fall back until its by-product leaves, or until a further step uses it up, which is assumed to take a second. Only the time that a site spends unreacted is counted, so a rate can exceed that step's. A layer's group that leaves as a molecule counts as lost only once it's in the gas. The rate includes the wait for a molecule, so it can't exceed the collisions, and methods that all reach that limit may still differ on the barrier. Tunnelling, other conformers and a weakly bound molecule's free gliding are left out, so the spread isn't the whole error. These are single steps on an ideal face, and not rates of growth.", "celsius": [150, 250, 350], "pressures_Pa": {"precursor": 10, "inhibitor": 100, "co-reactant": 100}}, "surfaces": {"H-terminated Si": {"is": "Si(100)-(2×1), with one H on each dimer atom", "note": "This is the flat monohydride, whereas a wafer that was last cleaned in HF is rougher and richer in H.", "slab's_band_edges_from_the_vacuum_eV": {"r²SCAN+rVV10": {"highest_filled": -5.24, "lowest_empty": -3.56}, "HSE06-D3(BJ)": {"highest_filled": -5.49, "lowest_empty": -3.37}}}, "SiO₂": {"is": "amorphous SiO₂ with 4.1 OH per nm²", "note": "This is one patch of 1.5 nm² of one glass, whose sites differ from each other and from other patches'. It has strained small rings, and hollows about 5 Å deep.", "its_form_here": "These are the values of another form of the surface, 0.02 eV below the prepared one in r²SCAN+rVV10, to which it relaxed once a molecule was taken off.", "slab's_band_edges_from_the_vacuum_eV": {"r²SCAN+rVV10": {"highest_filled": -7.92, "lowest_empty": -1.73}, "HSE06-D3(BJ)": {"highest_filled": -8.86, "lowest_empty": -1.55}}}}, "precursor_on_the_clean_surfaces": {"H-terminated Si": {"cell": "1.18 nm², 80 atoms before the gas, 2×2 k-points and 540 eV", "whole_molecule": {"held_by": "no bond or hydrogen bond, going by distances", "shortest_distances_Å": {"its C to the face's H": 2.86}, "binding_energy_eV": {"r²SCAN+rVV10": -0.39, "rev-vdW-DF2": -0.35, "optB88-vdW": -0.52, "HSE06-D3(BJ)": -0.49, "ωB97M-V": -0.49, "spread": "0.17 eV (44%)"}, "vibrations": "calculated", "desorption": {"log10_rate_constant_per_second": {"r²SCAN+rVV10": ["at once", "at once", "at once"], "rev-vdW-DF2": ["at once", "at once", "at once"], "optB88-vdW": [12.1, 13.0, "at once"], "HSE06-D3(BJ)": [12.4, "at once", "at once"], "ωB97M-V": [12.4, "at once", "at once"]}}}, "fastest_reaction_by_r²SCAN+rVV10_at_250_C": {"equation": "Si–H* + Ru(tmm)(CO)₃ → Si–Ru(CO)₃(tmm·H)*", "doubts": ["Some of these results are doubtful; see the notes after them."], "sort": "addition of the face's Si–H to its tmm ligand and its Ru", "lengths_at_its_top_Å": {"Si–H, parting": 1.78, "H–C, forming": 1.44, "Ru–Si, forming": 3.74}, "reaction_energy_eV": {"r²SCAN+rVV10": -1.5, "rev-vdW-DF2": -1.38, "optB88-vdW": -1.55, "HSE06-D3(BJ)": -1.73, "ωB97M-V": -1.71, "spread": "0.35 eV (23%)"}, "vibrations": "calculated and estimated", "log10_prefactor_per_second_at_250_C": 13.8, "notes_on_the_results": {"doubts": ["A constrained structure stands in for its transition state, so its rate is rough.", "Its reaction energy is that of a lower form of the product, to which no way was calculated."]}}, "other_reactions": [{"equation": "Ru(tmm)(CO)₃ → Ru(tmm)(CO)₂* + CO", "r²SCAN+rVV10": {"reaction_energy_with_the_by_product_in_the_gas_eV": 0.59}}]}, "SiO₂": {"cell": "1.45 nm², 101 atoms before the gas, 1×1 k-points and 540 eV", "whole_molecule": {"held_by": "1 hydrogen bond between its O and the face's H", "shortest_distances_Å": {"its O to the face's H": 2.04}, "bader_charge_of_the_bound_molecule_e": 0.04, "binding_energy_eV": {"r²SCAN+rVV10": -0.86, "rev-vdW-DF2": -0.73, "optB88-vdW": -1.06, "HSE06-D3(BJ)": -0.93, "ωB97M-V": -0.89, "spread": "0.33 eV (38%)"}, "vibrations": "calculated", "desorption": {"log10_prefactor_per_second_at_250_C": 17.6, "log10_rate_constant_per_second": {"r²SCAN+rVV10": [8.8, 10.5, 11.6], "rev-vdW-DF2": [10.3, 11.7, 12.7], "optB88-vdW": [6.3, 8.5, 9.9], "HSE06-D3(BJ)": [7.9, 9.8, 11.0], "ωB97M-V": [8.4, 10.2, 11.4], "spread": [4.0, 3.2, 2.8]}}}, "fastest_reaction_by_r²SCAN+rVV10_at_250_C": {"equation": "O–H* + Ru(tmm)(CO)₃ → O–Ru(CO)₃(tmm·H)*", "doubts": ["Some of these results are doubtful; see the notes after them."], "sort": "addition of the face's O–H to its tmm ligand and its Ru", "lengths_at_its_top_Å": {"O–H, parting": 1.51, "H–C, forming": 1.3, "Ru–O, forming": 3.41}, "bader_charge_of_the_gas's_atoms_at_its_end_e": 0.73, "reaction_energy_eV": {"r²SCAN+rVV10": -1.23, "rev-vdW-DF2": -1.05, "optB88-vdW": -1.39, "ωB97M-V": -1.33}, "vibrations": "calculated", "log10_prefactor_per_second_at_250_C": 12.0, "notes_on_the_results": {"doubts": ["By r²SCAN+rVV10 at 250 °C its product mostly falls back, so its rate rests on the assumed further step, and would be higher if that is quicker.", "Its reaction energy is that of a lower form of the product, to which no way was calculated."]}}, "other_reactions": [{"equation": "Ru(tmm)(CO)₃ → Ru(tmm)(CO)₂* + CO", "doubts": ["Some of these results are doubtful; see the notes after them."], "r²SCAN+rVV10": {"reaction_energy_with_the_by_product_in_the_gas_eV": 0.93}, "notes_on_the_results": {"doubts": ["Its saddle is very loose, or another motion's."]}}]}}, "inhibitor_on_the_clean_surfaces": {"H-terminated Si": {"cell": "1.18 nm², 80 atoms before the gas, 2×2 k-points and 510 eV", "whole_molecule": {"held_by": "no bond or hydrogen bond, going by distances", "shortest_distances_Å": {"its N to the face's H": 2.29}, "binding_energy_eV": {"r²SCAN+rVV10": -0.45, "rev-vdW-DF2": -0.45, "optB88-vdW": -0.61, "HSE06-D3(BJ)": -0.55, "ωB97M-V": -0.53, "spread": "0.16 eV (36%)"}, "vibrations": "calculated", "desorption": {"log10_rate_constant_per_second": {"r²SCAN+rVV10": [12.8, "at once", "at once"], "rev-vdW-DF2": [12.8, "at once", "at once"], "optB88-vdW": [10.9, 12.0, 12.8], "HSE06-D3(BJ)": [11.6, 12.6, "at once"], "ωB97M-V": [11.9, 12.8, "at once"], "spread": [1.9, null, null]}}}, "fastest_reaction_by_r²SCAN+rVV10_at_250_C": {"equation": "Si–H* + SiMe₃(NMe₂) → Si–SiMe₃* + HNMe₂", "sort": "exchange of its NMe₂ with the face's Si–H", "lengths_at_its_top_Å": {"Si–H, parting": 2.41, "H–N, forming": 1.02, "Si–Si, forming": 2.81}, "reaction_energy_with_the_by_product_in_the_gas_eV": {"r²SCAN+rVV10": 0.11, "rev-vdW-DF2": 0.04, "optB88-vdW": 0.01, "HSE06-D3(BJ)": -0.16, "ωB97M-V": 0.1, "spread": "0.27 eV (245%)"}, "desorption_barrier_of_the_by_product_eV": {"r²SCAN+rVV10": 0.29, "rev-vdW-DF2": 0.29, "optB88-vdW": 0.38, "HSE06-D3(BJ)": 0.33, "ωB97M-V": 0.33, "spread": "0.09 eV (31%)"}, "vibrations": "calculated", "log10_prefactor_per_second_at_250_C": 11.1}, "other_reactions": [{"equation": "Si–H* + SiMe₃(NMe₂) → Si–NMe₂* + SiHMe₃", "r²SCAN+rVV10": {"reaction_energy_with_the_by_product_in_the_gas_eV": -0.03}}, {"equation": "SiMe₃(NMe₂) → SiMe₃* + NMe₂*, opening one of the face's Si–Si bonds", "r²SCAN+rVV10": {"reaction_energy_eV": 0.04}}]}, "SiO₂": {"cell": "1.45 nm², 101 atoms before the gas, 1×1 k-points and 540 eV", "whole_molecule": {"held_by": "1 hydrogen bond between its N and the face's H", "shortest_distances_Å": {"its N to the face's H": 1.61}, "its_most_stretched_bond": "Si–N, by 3%", "bader_charge_of_the_bound_molecule_e": 0.12, "binding_energy_eV": {"r²SCAN+rVV10": -1.08, "rev-vdW-DF2": -1.06, "optB88-vdW": -1.3, "HSE06-D3(BJ)": -1.18, "ωB97M-V": -1.06, "spread": "0.24 eV (22%)"}, "vibrations": "calculated", "desorption": {"log10_prefactor_per_second_at_250_C": 18.4, "log10_rate_constant_per_second": {"r²SCAN+rVV10": [6.5, 8.8, 10.3], "rev-vdW-DF2": [6.8, 9.0, 10.5], "optB88-vdW": [4.0, 6.7, 8.6], "HSE06-D3(BJ)": [5.4, 7.9, 9.6], "ωB97M-V": [6.9, 9.1, 10.6], "spread": [2.9, 2.4, 2.0]}}}, "fastest_reaction_by_r²SCAN+rVV10_at_250_C": {"equation": "O–H* + SiMe₃(NMe₂) → O–SiMe₃* + HNMe₂", "doubts": ["Some of these results are doubtful; see the notes after them."], "sort": "exchange of its NMe₂ with the face's O–H", "lengths_at_its_top_Å": {"O–H, parting": 2.16, "H–N, forming": 1.02, "Si–O, forming": 1.93}, "reaction_energy_with_the_by_product_in_the_gas_eV": {"r²SCAN+rVV10": -0.99, "rev-vdW-DF2": -0.92, "optB88-vdW": -1.02, "HSE06-D3(BJ)": -1.01, "ωB97M-V": -1.0, "spread": "0.10 eV (10%)"}, "desorption_barrier_of_the_by_product_eV": {"r²SCAN+rVV10": 0.51, "rev-vdW-DF2": 0.47, "optB88-vdW": 0.66, "HSE06-D3(BJ)": 0.54, "ωB97M-V": 0.54, "spread": "0.19 eV (37%)"}, "vibrations": "calculated", "log10_prefactor_per_second_at_250_C": 12.1, "notes_on_the_results": {"doubts": ["An approximate top stands in for its transition state, so its rate is rough.", "Its top is a saddle that a separate search of ours found, and wasn't converged again here."]}}}}, "inhibitor_layers": {"H-terminated Si": {"no_layer": "No layer was built, since by r²SCAN+rVV10 the whole molecule leaves within a second even at 100 °C, and no reaction that was found would leave a lasting product within an hour at 1 kPa and up to 400 °C."}, "SiO₂": {"form": "a layer of SiC₃H₉ from SiMe₃(NMe₂), held by Si–O bonds, in place of some of the face's H (SiMe₃(NMe₂) + H* → SiC₃H₉* + C₂H₇N)", "molecules_in_the_cell": 4, "molecules_per_nm2": 2.8, "height_Å": 3.1, "bonds_to_the_face": {"Si–O": {"for_each_molecule": 1.0, "mean_Å": 1.67}}, "share_of_the_face_hidden_from_above": 0.79, "widest_opening_from_above_Å": 3.2, "widest_opening_with_one_missing_Å": 5.1, "face's_protons_left_in_the_cell": {"O–H": 2}, "energy_of_adding_the_first_eV": {"r²SCAN+rVV10": -1.06, "rev-vdW-DF2": -0.97, "optB88-vdW": -1.11, "HSE06-D3(BJ)": -1.12, "ωB97M-V": -1.06, "spread": "0.15 eV (14%)"}, "loss_by_heat": {"equation": "C₃H₉OSi* + H* → C₃H₁₀OSi", "doubts": ["Some of these results are doubtful; see the notes after them."], "reaction_energy_with_the_by_product_in_the_gas_eV": {"r²SCAN+rVV10": 2.16, "rev-vdW-DF2": 1.95, "optB88-vdW": 2.21, "HSE06-D3(BJ)": 2.31, "ωB97M-V": 2.17, "spread": "0.36 eV (17%)"}, "vibrations": "calculated and estimated", "log10_rate_per_molecule_per_second": {"r²SCAN+rVV10": [-5.6, -1.4, 1.1], "rev-vdW-DF2": [-3.7, -0.4, 1.9], "optB88-vdW": [-6.0, -1.5, 1.2], "HSE06-D3(BJ)": [-7.2, 0.2], "ωB97M-V": [-5.7, -1.7, 0.8]}, "notes_on_the_results": {"doubts": ["Its top has no imaginary vibration among the atoms that were moved, so it's very flat, or needs more of the face to move.", "A path with a saddle 0.28 eV lower was passed over, for its poorer product or its other stages.", "The step C₃H₉OSi* + H* → C₃H₁₀OSi uses up a cell's 2 remaining acidic H, so by itself it can take at most 2 of its 4 molecules, and only thins the layer.", "The layer is crowded, in that its weakest molecule gains 0.4 eV less than a lone one in r²SCAN+rVV10. Any one molecule's loss can relieve that, so a fast loss may only thin the layer."]}}, "loss_by_H₂": {"equation": "C₃H₉Si* + H₂ → C₃H₁₀Si + H*", "doubts": ["Some of these results are doubtful; see the notes after them."], "reaction_energy_with_the_by_product_in_the_gas_eV": {"rev-vdW-DF2": 1.13, "optB88-vdW": 1.4, "HSE06-D3(BJ)": 1.21, "ωB97M-V": 1.29}, "vibrations": "calculated", "log10_rate_per_molecule_per_second": {"rev-vdW-DF2": [-24.9, -19.4, -15.7], "optB88-vdW": [-25.6, -20.0, -16.1], "HSE06-D3(BJ)": [-25.7, -16.2], "ωB97M-V": [-27.4, -21.4, -17.4]}, "notes_on_the_results": {"doubts": ["The layer is crowded, in that its weakest molecule gains 0.4 eV less than a lone one in r²SCAN+rVV10. Any one molecule's loss can relieve that, so a fast loss may only thin the layer."]}}}}, "precursor_on_a_full_layer": {"SiO₂": {"note": "These take the layer as given, though r²SCAN+rVV10 doesn't show it to stay at 350 °C.", "cell": "1.45 nm², with 149 atoms in the slab and its layer, 1×1 k-points and a cutoff of 540 eV", "not_searched": ["No attack on the inhibitor was searched, since none of the usual sorts suits it and this precursor."], "whole_molecule": {"held_by": "no bond or hydrogen bond, going by distances", "shortest_distances_Å": {"its O to the face's Si": 3.42}, "height_of_its_Ru_above_the_undisturbed_layer's_highest_heavy_atom_Å": 1.5, "bader_charge_of_the_bound_molecule_e": -0.02, "binding_energy_eV": {"r²SCAN+rVV10": -0.53, "rev-vdW-DF2": -0.45, "optB88-vdW": -0.72, "HSE06-D3(BJ)": -0.57, "ωB97M-V": -0.59, "spread": "0.27 eV (51%)"}, "vibrations": "estimated", "desorption": {"log10_rate_constant_per_second": {"r²SCAN+rVV10": [12.6, "at once", "at once"], "rev-vdW-DF2": ["at once", "at once", "at once"], "optB88-vdW": [10.3, 11.7, 12.6], "HSE06-D3(BJ)": [12.1, "at once", "at once"], "ωB97M-V": [11.8, 12.9, "at once"]}}}, "other_reactions": [{"equation": "O–H* + Ru(tmm)(CO)₃ → O–Ru(CO)₃(tmm·H)*", "doubts": ["Some of these results are doubtful; see the notes after them."], "r²SCAN+rVV10": {"reaction_energy_eV": 1.49}, "notes_on_the_results": {"doubts": ["At 250 °C its product mostly falls back.", "Its saddle wasn't followed down to the reactants and the products."]}}]}}, "precursor_on_a_layer_with_one_molecule_missing": {"SiO₂": {"note": "These take the layer as given, though r²SCAN+rVV10 doesn't show it to stay at 350 °C.", "cell": "1.45 nm², with 137 atoms in the slab and its layer, 1×1 k-points and a cutoff of 540 eV", "not_searched": ["No attack on the inhibitor was searched, since none of the usual sorts suits it and this precursor."], "whole_molecule": {"held_by": "no bond or hydrogen bond, going by distances", "shortest_distances_Å": {"its H to the face's Si": 3.04}, "height_of_its_Ru_above_the_undisturbed_layer's_highest_heavy_atom_Å": 0.5, "bader_charge_of_the_bound_molecule_e": -0.01, "binding_energy_eV": {"r²SCAN+rVV10": -0.66, "rev-vdW-DF2": -0.52, "optB88-vdW": -0.85, "HSE06-D3(BJ)": -0.64, "ωB97M-V": -0.72, "spread": "0.33 eV (50%)"}, "vibrations": "estimated", "desorption": {"log10_prefactor_per_second_at_250_C": 17.6, "log10_rate_constant_per_second": {"r²SCAN+rVV10": [11.0, 12.3, "at once"], "rev-vdW-DF2": [12.6, "at once", "at once"], "optB88-vdW": [8.8, 10.5, 11.6], "HSE06-D3(BJ)": [12.4, "at once"], "ωB97M-V": [10.4, 11.8, 12.7]}}}, "fastest_reaction_by_r²SCAN+rVV10_at_250_C": {"equation": "O–H* + Ru(tmm)(CO)₃ → O–Ru(CO)₃(tmm·H)*", "doubts": ["Some of these results are doubtful; see the notes after them."], "sort": "addition of the face's O–H to its tmm ligand and its Ru", "lengths_at_its_top_Å": {"O–H, parting": 1.6, "H–C, forming": 1.22, "Ru–O, forming": 3.1}, "reaction_energy_eV": {"rev-vdW-DF2": 0.03, "optB88-vdW": -0.38, "HSE06-D3(BJ)": -0.05, "ωB97M-V": -0.35}, "vibrations": "estimated", "log10_prefactor_per_second_at_250_C": 12.5, "notes_on_the_results": {"doubts": ["By r²SCAN+rVV10 at 250 °C its product mostly falls back, so its rate rests on the assumed further step, and would be higher if that is quicker."]}}, "other_reactions": [{"equation": "Ru(tmm)(CO)₃ → Ru(tmm)(CO)₂* + CO", "r²SCAN+rVV10": {"reaction_energy_with_the_by_product_in_the_gas_eV": 1.1}}]}}, "comparison": {"about": "These are calculated steps on ideal slabs, and no forecast of whether or where a film grows, even where the methods agree. A rule that we built on such steps called 22 of 50 published cases of selective deposition rightly (44%), where always saying “no selectivity” gets 25. What follows comes from the same states as the rates above. The precursor's uptake is how often an empty site gains it for at least a second. Where the bound molecule stays that long, every collision is assumed to count, less any that a calculated saddle before that state turns back. Otherwise it's the collisions times the chance of its likeliest reaction that leaves its central atom there. It has a range where a product can fall back or carry that atom off, or where the whole molecule, if it ignored its neighbours, would fill most sites but leaves within a second, as the further step that uses that state up takes a second or no time. Where r²SCAN+rVV10 has a by-product leave within that second, its calculated exit is the further step, and gives no range. By our own criterion the inhibitor stays where a lone molecule takes the layer's form within 100 s at 100 Pa, and then can't return to the gas within a second. A form that loses an H to a metal, or an acidic one to a bare metallic nitride's N or a metal's adsorbed O (whose hop to the metal is assumed), stays instead unless it's over 0.2 eV uphill in free energy, with that H adsorbed or gone as H₂ at 0.1 Pa, and always where we lack the H's energy. The layer is then taken to be complete, unless heat removes one of its molecules, or takes one over the top of a scission on a metal (other than a β hydrogen's), within a second, which may only thin it, and the precursor then has no rate. Nor has it where a form that wouldn't last crosses such a top, or loses one of two fragments other than H, sooner than it returns to the gas. Otherwise, where no form stays the surface is taken to be clean, though a few molecules may still break there, and where only another form does, whose layer wasn't calculated, the precursor has no rate. A layer is full by our own cut-off on what a further molecule gains, and a missing molecule's site is as it was before the inhibitor came. Further bonds, cross-links and reactions of a molecule's leftover ligands are left out, and only a few sorts of loss were searched. A form that has given off a by-product is assumed not to return, though on a hydroxylated oxide it might, by taking a neighbouring OH's proton.", "the_inhibitor's_fate": {"H-terminated Si": {"r²SCAN+rVV10": ["reacts too slowly to stay", "reacts too slowly to stay", "reacts too slowly to stay"], "rev-vdW-DF2": ["reacts too slowly to stay", "reacts too slowly to stay", "reacts too slowly to stay"], "optB88-vdW": ["reacts too slowly to stay", "reacts too slowly to stay", "reacts too slowly to stay"], "HSE06-D3(BJ)": ["reacts too slowly to stay", "reacts too slowly to stay", "reacts too slowly to stay"], "ωB97M-V": ["reacts too slowly to stay", "reacts too slowly to stay", "reacts too slowly to stay"]}, "SiO₂": {"r²SCAN+rVV10": ["stays", "stays", "is thinned by heat"], "rev-vdW-DF2": ["stays", "stays", "is thinned by heat"], "optB88-vdW": ["stays", "stays", "is thinned by heat"], "HSE06-D3(BJ)": ["stays", "stays", "is thinned by heat"], "ωB97M-V": ["stays", "stays", "is thinned by heat"]}}, "log10_of_the_precursor's_uptake_on_H-terminated Si_over_that_on_SiO₂": {"without the inhibitor": {"r²SCAN+rVV10": ["-6.1 to -3.5"], "rev-vdW-DF2": [-9.1, "-6.9 to -5.2", "-5.4 to -1.9"], "optB88-vdW": [-11.9, "-9.2 to -7.5", "-7.3 to -3.9"], "HSE06-D3(BJ)": [-9.6, "-7.3 to -5.8", "-5.8 to -2.4"], "ωB97M-V": [-10.5, -7.7, "-6.3 to -4.2"]}}, "at_250_C": {"the inhibitor": "By r²SCAN+rVV10, on H-terminated Si the inhibitor reacts too slowly to stay, and on SiO₂ it stays. On SiO₂ the inhibitor's own barrier is rough, as its top is no saddle. On SiO₂ heat removes a better-held molecule of the layer in very roughly 10^1 s (C₃H₉OSi* + H* → C₃H₁₀OSi, +2.2 eV), but that uses up the acidic H, and so only thins it. What that leaves can differ from the calculated gap. On SiO₂ one more molecule would still lower the free energy, by about 0.5 eV. On SiO₂ our full layer is denser than most measured trimethylsilyl layers on silica, so a real one may block far less.", "without the inhibitor": "By r²SCAN+rVV10, on H-terminated Si the precursor is taken up by reacting (Si–H* + Ru(tmm)(CO)₃ → Si–Ru(CO)₃(tmm·H)*), at under 10^-10 s⁻¹. On H-terminated Si the top is no saddle, so the rate is rough. On SiO₂ the precursor is taken up by reacting (O–H* + Ru(tmm)(CO)₃ → O–Ru(CO)₃(tmm·H)*), at about 10^-4 s⁻¹. Its calculated uptake is at least tenfold faster on SiO₂ by all 5 methods."}}}